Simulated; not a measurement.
{"formula": "AlIrO4", "space_group": "I4_1md", "property": "band gap", "method": {"name": "HSE06, without phonons or spin–orbit coupling", "program": "dft", "known_error": "We have no test on such magnets, and in our tests on 44 magnetic insulators of 3d metals HSE06 missed the measured gap by 0.7 eV on average."}, "notes": ["HSE06 with spin–orbit coupling isn't set up here for magnets.", "Spin–orbit coupling, which is left out, may change this gap.", "An atomic sphere holds only a third to three quarters of a 4d or 5d ion's spin.", "Coordinates of k are in the reciprocal axes of the conventional cell.", "The remaining notes are on the crystal's structure and ground state.", "Without a U, r²SCAN can turn an insulating oxide or halide with moments into a metal.", "The magnetic orders were compared without spin–orbit coupling, which is strong on Ir, and can change which is lowest.", "r²SCAN can give a metal moments that are too large, or that the real one lacks, and can choose the wrong order."], "caution": "Some of these results are doubtful; see the notes after them.", "structure": {"cell": {"a": 6.26, "c": 5.964}, "sites": [["Al", "4a", 0, 0, 0], ["Ir", "4a", 0, 0, 0.4859], ["O", "8b", 0, 0.1943, 0.7458], ["O", "8b", 0, 0.1986, 0.232]], "relaxed_in": "r²SCAN", "starting_structure": "a calculated one from the Alexandria database"}, "values": {"band_gap_eV": 0.76, "gap_type": "indirect", "valence_top_at": "zone-boundary point k = (1, 0, 0)", "conduction_bottom_at": "Γ", "least_direct_gap_eV": 1.16, "least_direct_gap_at": "zone-boundary point k = (0.5, 0, 0.5)", "band_gap_with_spin_orbit_eV": null, "sizes_of_the_largest_moments_within_atomic_spheres_μB": {"Ir": 0.74, "O": 0.12}}, "ground_state": {"method": "r²SCAN", "program": "dft", "energy_above_hull_meV_per_atom": 0, "band_gap_eV": 0.0, "band_gap_with_spin_orbit_eV": 0.0, "magnetic_order": "antiferromagnetic", "kind_of_order_is_decided_in_this_method": false}, "notes_on_the_results": {"notes": ["HSE06 can hold up moments and open a false gap in a compound of a 4d or 5d metal that is really a metal, as many ruthenates and molybdates are.", "The structure was relaxed as a metal's, since r²SCAN leaves it no gap.", "The remaining notes are on the crystal's structure and ground state.", "The magnetic order is undecided, since the lowest states are too close to rank with confidence.", "By the formula's charges, its Ir has four 5d electrons, and in an octahedron spin–orbit coupling usually leaves such an ion with no moment (J = 0). So the real crystal may well have no moments on Ir, and no order of them. In our tests K₂OsBr₆ and Ba₂YIrO₆ kept their moments even with the coupling, though both are really non-magnetic (Warzanowski et al., doi:10.1103/PhysRevB.108.125120, 2023; and Hammerath et al., arXiv:1707.06027, 2017).", "Spin–orbit coupling takes the ground state's largest spin moment from 0.29 to 0.14 μB."]}, "run_times": {"this_property": ["HSE06 single point with band energies, 2 runs (12 atoms, 5×5×5 k-mesh, spin-polarised): 52 s (bands at 7 k-points) and 66 s (bands at 6 k-points) on 16 vCPUs (AMD EPYC).", "PBEsol+U single point, 6 runs (12 atoms, 3×3×3 k-mesh, spin-polarised): 6 to 13 s each on 4 vCPUs, summing to 53 s.", "PBEsol+U search for the lowest filling of the orbitals (12 atoms, 3×3×3 k-mesh, spin-polarised, light settings): 16 s on 4 vCPUs (AMD EPYC).", "HSE06 single point with band energies (12 atoms, 5×5×5 k-mesh, bands at 9 k-points, spin-polarised): 2.8 min on 16 vCPUs (AMD EPYC).", "Together these used 81 vCPU-minutes."]}}